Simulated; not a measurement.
{"formula": "ScGa4", "space_group": "Imma", "property": "orbital make-up of the electronic states", "method": {"name": "r²SCAN, with Löwdin's projections of the states", "program": "our DFT code", "known_error": "In our tests on 61 crystals, our DFT code and VASP agreed within 0.05 eV on a centre and 1 point on a share nine times in ten, but another choice of orbitals often changes a share by 10 to 60% of itself, and typically moves a centre by 0.1 eV, or by 0.3 for an early metal's d and 0.7 for a metal's p."}, "notes": ["Our DFT code projects the states on free atoms' orbitals, made orthogonal by Löwdin's method, and our own script averages over energy, so counts and shares are approximate.", "A shell's centre is the mean energy of the middle 80% of its filled states, over all its element's atoms, and its marks are the means around their 10% and 90% points. Its count includes its share of the bonds, so a formally empty shell has one too.", "Energies are from the Fermi level, and states are counted down to −17 eV. A shell may have gaps between its marks, so its centre is a mean and needn't be a level. Weight in a distant band can pull a mark far out, and the centre too.", "Densities of states are of both spins, and are converged to about 5%, except beside narrow peaks and in dips. Those at the Fermi level are averaged over about 0.1 eV, so beside a steep edge they take in its tail.", "The rest of the states lies in shells that aren't named, such as most elements' outer s, or in no orbital, as between the atoms. Most metals' empty p shells aren't projected on, so their neighbours' counts and shares take in part of that weight.", "The d shell of Sc is wide enough to take in part of the neighbours' states, so its weight in the filled states and at the Fermi level can be too high."], "structure": {"cell": {"a": 4.29, "b": 5.952, "c": 13.428}, "sites": [["Sc", "4e", 0, 0.25, 0.3932], ["Ga", "4a", 0, 0, 0], ["Ga", "4e", 0, 0.25, 0.6059], ["Ga", "8h", 0, 0.0224, 0.8019]], "relaxed_in": "r²SCAN", "starting_structure": "a calculated one from the Alexandria database"}, "values": {"filled_shells": {"Sc 3d": {"electrons_per_atom": 2.0, "centre_eV": -2.29, "lower_mark_eV": -6.3, "upper_mark_eV": -0.4}, "Ga 4s": {"electrons_per_atom": 1.1, "centre_eV": -6.35, "lower_mark_eV": -10.6, "upper_mark_eV": -1.7}, "Ga 4p": {"electrons_per_atom": 2.1, "centre_eV": -4.17, "lower_mark_eV": -9.2, "upper_mark_eV": -0.9}}, "states_at_the_fermi_level_per_eV_per_atom": 0.29, "mean_states_per_eV_per_atom_in_ranges_from_the_fermi_level": {"−1.5 to 0 eV": 0.36, "−0.3 to 0 eV": 0.28, "0 to 0.3 eV": 0.33, "0 to 1.5 eV": 0.46}, "shares_at_the_fermi_level_percent": {"Ga 4p": 48, "Sc 3d": 30, "Ga 4s": 19, "the rest": 4}, "states_at_the_fermi_level_per_eV_per_atom_of_its_element": {"Sc 3d": 0.43, "Ga 4s": 0.066, "Ga 4p": 0.17}}, "ground_state": {"method": "r²SCAN", "program": "our DFT code", "energy_above_hull_meV_per_atom": 69, "magnetic_order": "none"}, "notes_on_the_results": {"notes": ["Within 1.5 eV of the Fermi level the density of states, per eV and atom and averaged over about 0.1 eV, is highest (0.72) at the upper end of that range. Within 1.5 eV of the Fermi level it is lowest (0.28) at −0.15 eV."]}, "run_times": {"this_property": ["Our DFT code, r²SCAN single point with density of states (10 atoms, 9×9×9 k-mesh, 16×16×16 k-mesh for the density of states): 42 s on 16 vCPUs (AMD EPYC)."]}}